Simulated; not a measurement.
{"formula": "VTe3", "space_group": "P2_1/m", "property": "Bader charges", "method": {"name": "r²SCAN+rVV10, with Bader's analysis of the density", "program": "our DFT code", "known_error": "In our tests on over 100 crystals, our DFT code's and VASP's mean charges of an element differed by 0.01 e in the median, and by about 0.3 e at most, in perchlorates, where our DFT code's match a calculation with all the electrons."}, "notes": ["Sites are numbered by element in the order of the structure's list, and are given only where an element's atoms differ by 0.05 e or more.", "A Bader charge is not an oxidation state: in a salt it's usually smaller, and in an alloy it also counts how the atoms share the space.", "Our own script averages the atoms' charges, and gives any maximum of the density on a bond between two like atoms of a non-metal or metalloid to those atoms.", "Electrons between the atoms, as in an electride, count as an atom's unless the density has a maximum there.", "The values leave out spin–orbit coupling.", "The remaining notes are on the crystal's structure and ground state.", "A non-collinear magnetic order, of which none was calculated, may be lower.", "r²SCAN+rVV10 can give a metal moments that are too large, or that the real one lacks, and can choose the wrong order."], "caution": "The crystal's structure or ground state is in some doubt; see the notes after the results.", "values": {"mean_charges_e": {"V": 1.13, "Te": -0.38}, "charges_of_unlike_sites_e": {"Te1": -0.31, "Te2": -0.3, "Te3": -0.53}, "mean_basin_volumes_Å3": {"V": 11.8, "Te": 33.3}}, "structure": {"cell": {"a": 6.096, "b": 3.679, "c": 10.143, "beta": 101.05}, "sites": [["V", "2e", 0.2575, 0.25, 0.3341], ["Te", "2e", 0.051, 0.25, 0.7972], ["Te", "2e", 0.6297, 0.25, 0.8517], ["Te", "2e", 0.707, 0.25, 0.4577]], "relaxed_in": "r²SCAN+rVV10", "starting_structure": "a calculated one from the Alexandria database"}, "ground_state": {"method": "r²SCAN+rVV10", "program": "our DFT code", "energy_above_hull_meV_per_atom": 135, "magnetic_order": "antiferromagnetic"}, "notes_on_the_results": {"notes": ["The remaining notes are on the crystal's structure and ground state.", "Started from a learned potential's guess instead, DFT relaxes the crystal into another form, with space group P-1 and 28.48 Å³ per atom, which is 17 meV per atom lower.", "Another structure of this formula, one built by analogy with a form of CrTe₃, in space group P2_1/c, lies 78 meV per atom below the crystal.", "In its magnetic order, a distortion shifts atoms by up to 0.01 Å, which is averaged out in the structure that is given."]}, "run_times": {"this_property": ["Our DFT code, r²SCAN+rVV10 single point with Bader charges (16 atoms, 240 k-points, spin-polarised): 95 s on 16 vCPUs (AMD EPYC)."]}}